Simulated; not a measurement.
{"series": "the vacancy at site 259 in a stack of monoclinic HfO₂(001) on amorphous SiO₂, and in stacks of the same bonding, by the share of Zr among Hf and Zr", "what_changes": "the share of Zr among Hf and Zr", "about": "These values are gathered from the members' own records, and the series may have further members that aren't given here. A pair of members is compared in the methods that have both. The methods disagree on it if two put it in opposite orders, each by more than any stated margin, and it's otherwise too close to tell if one is within that margin. Signs are counted likewise. A percentage is null where the mean size is within the margin. Agreement between methods doesn't show that they're right.", "quantities": [{"quantity": "the level +2/+1, in eV over the valence edge that each member names", "methods_and_checks": ["Plane-wave PAW DFT, with waves that fade out about a cutoff of 510 eV and end at 561, the one k-point (¼, ¼, ¼) and 0.01 eV of Gaussian smearing. The meta-GGA r²SCAN and the screened hybrid HSE06 each relaxed all the atoms, at a fixed lattice. Each cell is a periodic stack of 200 to 350 atoms or so, and a charge's images are corrected for in a model of layered dielectrics. Each charge has the lowest form that a search found near that site with the charge kept at the defect. Where a level lies outside the stack's gap, one of its charges is only metastable, and may lie several eV over a form that gives its carrier to the bands. A layer's band edges are calculated apart, in the same functional on a k-mesh, and lined up by the potential at its inner atoms. They are the bulk material's, and lack a thin layer's confinement, though a monolayer's are those of the lone sheet. A crystal's have r²SCAN's shift from spin–orbit coupling, which nothing else has, and a glass's lie in the tails of its bands. Against 10 measured levels of dangling bonds at Si and SiC under SiO₂, HSE06 was 0.58 eV off on average (28% of the gap). That failed our check, as it did no better between like cases than predicting no change. On Si its +1/0 levels were on average 0.31 eV too low (28%), and its 0/−1 levels 0.13 eV too high (12%). On SiC those of a C adatom over a second-layer C, which may not be the measured centre, were 2.01 eV too high (62%). Against 46 measured levels of main-group defects in bulk crystals, placed in the middle of such stacks' channels, HSE06 gave a value for 43, and was 0.13 eV off on average (7% of the gap). That missed our marks, but beat predicting no change between like cases. Against 24 measured levels of transition metals placed likewise, HSE06 was 0.18 eV off on average (13% of the gap). That passed our check. Against 9 measured levels in insulators, which are less surely assigned, HSE06 gave a value for 7, and was 0.54 eV off on average (8% of the insulator's calculated gap), mostly too low. That missed our marks, but beat predicting no change between like cases. Against 36 measured valence offsets at insulators, HSE06 was 0.73 eV off on average (36% of their size), mostly too low. That missed our marks, but beat predicting no change between like cases. HSE06's isotropic hyperfine couplings were a median of 22% from 9 measured ones. That missed our marks, but beat predicting no change between like cases."], "members": [{"member": "0%: a vacancy of O, 4.8 Å into the amorphous SiO₂ from interface 1, monoclinic HfO₂(001) under amorphous SiO₂ (at O259, which was bonded to two Si), from the valence edge of monoclinic HfO₂", "note": "In HSE06 these two charges are never the lowest together.", "HSE06": 1.82, "HISS": 2.44, "TASK": 1.15, "r²SCAN": 0.95}, {"member": "100%: a vacancy of O, 4.9 Å into the amorphous SiO₂ from interface 1, monoclinic ZrO₂(001) under amorphous SiO₂ (at O259, which was bonded to two Si), from the valence edge of monoclinic ZrO₂", "note": "In HSE06 these two charges are never the lowest together.", "HSE06": 2.01, "HISS": 2.63, "TASK": 1.35, "r²SCAN": 1.16}], "agreement": {"margin": 0.05, "HISS against HSE06": {"on_each_member's_sign": {"agree": 2, "disagree": 0}, "on_each_pair's_order": {"agree": 1, "disagree": 0}, "mean_difference": 0.62, "mean_absolute_difference_as_percent_of_the_mean_size": 32.4, "mean_absolute_difference_in_changes_between_members_as_percent_of_their_mean_size": 0.0}, "TASK against HSE06": {"on_each_member's_sign": {"agree": 2, "disagree": 0}, "on_each_pair's_order": {"agree": 1, "disagree": 0}, "mean_difference": -0.665, "mean_absolute_difference_as_percent_of_the_mean_size": 34.7, "mean_absolute_difference_in_changes_between_members_as_percent_of_their_mean_size": 5.3}, "r²SCAN against HSE06": {"on_each_member's_sign": {"agree": 2, "disagree": 0}, "on_each_pair's_order": {"agree": 1, "disagree": 0}, "mean_difference": -0.86, "mean_absolute_difference_as_percent_of_the_mean_size": 44.9, "mean_absolute_difference_in_changes_between_members_as_percent_of_their_mean_size": 10.5}}}, {"quantity": "the level +2/0, in eV over the valence edge that each member names", "methods_and_checks": ["Plane-wave PAW DFT, with waves that fade out about a cutoff of 510 eV and end at 561, the one k-point (¼, ¼, ¼) and 0.01 eV of Gaussian smearing. The meta-GGA r²SCAN and the screened hybrid HSE06 each relaxed all the atoms, at a fixed lattice. Each cell is a periodic stack of 200 to 350 atoms or so, and a charge's images are corrected for in a model of layered dielectrics. Each charge has the lowest form that a search found near that site with the charge kept at the defect. Where a level lies outside the stack's gap, one of its charges is only metastable, and may lie several eV over a form that gives its carrier to the bands. A layer's band edges are calculated apart, in the same functional on a k-mesh, and lined up by the potential at its inner atoms. They are the bulk material's, and lack a thin layer's confinement, though a monolayer's are those of the lone sheet. A crystal's have r²SCAN's shift from spin–orbit coupling, which nothing else has, and a glass's lie in the tails of its bands. Against 10 measured levels of dangling bonds at Si and SiC under SiO₂, HSE06 was 0.58 eV off on average (28% of the gap). That failed our check, as it did no better between like cases than predicting no change. On Si its +1/0 levels were on average 0.31 eV too low (28%), and its 0/−1 levels 0.13 eV too high (12%). On SiC those of a C adatom over a second-layer C, which may not be the measured centre, were 2.01 eV too high (62%). Against 46 measured levels of main-group defects in bulk crystals, placed in the middle of such stacks' channels, HSE06 gave a value for 43, and was 0.13 eV off on average (7% of the gap). That missed our marks, but beat predicting no change between like cases. Against 24 measured levels of transition metals placed likewise, HSE06 was 0.18 eV off on average (13% of the gap). That passed our check. Against 9 measured levels in insulators, which are less surely assigned, HSE06 gave a value for 7, and was 0.54 eV off on average (8% of the insulator's calculated gap), mostly too low. That missed our marks, but beat predicting no change between like cases. Against 36 measured valence offsets at insulators, HSE06 was 0.73 eV off on average (36% of their size), mostly too low. That missed our marks, but beat predicting no change between like cases. HSE06's isotropic hyperfine couplings were a median of 22% from 9 measured ones. That missed our marks, but beat predicting no change between like cases."], "members": [{"member": "0%: a vacancy of O, 4.8 Å into the amorphous SiO₂ from interface 1, monoclinic HfO₂(001) under amorphous SiO₂ (at O259, which was bonded to two Si), from the valence edge of monoclinic HfO₂", "HSE06": 1.49, "HISS": 2.09, "TASK": 0.96, "r²SCAN": 0.73}, {"member": "100%: a vacancy of O, 4.9 Å into the amorphous SiO₂ from interface 1, monoclinic ZrO₂(001) under amorphous SiO₂ (at O259, which was bonded to two Si), from the valence edge of monoclinic ZrO₂", "HSE06": 1.63, "HISS": 2.24, "TASK": 1.09, "r²SCAN": 0.89}], "agreement": {"margin": 0.05, "HISS against HSE06": {"on_each_member's_sign": {"agree": 2, "disagree": 0}, "on_each_pair's_order": {"agree": 1, "disagree": 0}, "mean_difference": 0.605, "mean_absolute_difference_as_percent_of_the_mean_size": 38.8, "mean_absolute_difference_in_changes_between_members_as_percent_of_their_mean_size": 7.1}, "TASK against HSE06": {"on_each_member's_sign": {"agree": 2, "disagree": 0}, "on_each_pair's_order": {"agree": 1, "disagree": 0}, "mean_difference": -0.535, "mean_absolute_difference_as_percent_of_the_mean_size": 34.3, "mean_absolute_difference_in_changes_between_members_as_percent_of_their_mean_size": 7.1}, "r²SCAN against HSE06": {"on_each_member's_sign": {"agree": 2, "disagree": 0}, "on_each_pair's_order": {"agree": 1, "disagree": 0}, "mean_difference": -0.75, "mean_absolute_difference_as_percent_of_the_mean_size": 48.1, "mean_absolute_difference_in_changes_between_members_as_percent_of_their_mean_size": 14.3}}}, {"quantity": "the level +1/0, in eV over the valence edge that each member names", "methods_and_checks": ["Plane-wave PAW DFT, with waves that fade out about a cutoff of 510 eV and end at 561, the one k-point (¼, ¼, ¼) and 0.01 eV of Gaussian smearing. The meta-GGA r²SCAN and the screened hybrid HSE06 each relaxed all the atoms, at a fixed lattice. Each cell is a periodic stack of 200 to 350 atoms or so, and a charge's images are corrected for in a model of layered dielectrics. Each charge has the lowest form that a search found near that site with the charge kept at the defect. Where a level lies outside the stack's gap, one of its charges is only metastable, and may lie several eV over a form that gives its carrier to the bands. A layer's band edges are calculated apart, in the same functional on a k-mesh, and lined up by the potential at its inner atoms. They are the bulk material's, and lack a thin layer's confinement, though a monolayer's are those of the lone sheet. A crystal's have r²SCAN's shift from spin–orbit coupling, which nothing else has, and a glass's lie in the tails of its bands. Against 10 measured levels of dangling bonds at Si and SiC under SiO₂, HSE06 was 0.58 eV off on average (28% of the gap). That failed our check, as it did no better between like cases than predicting no change. On Si its +1/0 levels were on average 0.31 eV too low (28%), and its 0/−1 levels 0.13 eV too high (12%). On SiC those of a C adatom over a second-layer C, which may not be the measured centre, were 2.01 eV too high (62%). Against 46 measured levels of main-group defects in bulk crystals, placed in the middle of such stacks' channels, HSE06 gave a value for 43, and was 0.13 eV off on average (7% of the gap). That missed our marks, but beat predicting no change between like cases. Against 24 measured levels of transition metals placed likewise, HSE06 was 0.18 eV off on average (13% of the gap). That passed our check. Against 9 measured levels in insulators, which are less surely assigned, HSE06 gave a value for 7, and was 0.54 eV off on average (8% of the insulator's calculated gap), mostly too low. That missed our marks, but beat predicting no change between like cases. Against 36 measured valence offsets at insulators, HSE06 was 0.73 eV off on average (36% of their size), mostly too low. That missed our marks, but beat predicting no change between like cases. HSE06's isotropic hyperfine couplings were a median of 22% from 9 measured ones. That missed our marks, but beat predicting no change between like cases."], "members": [{"member": "0%: a vacancy of O, 4.8 Å into the amorphous SiO₂ from interface 1, monoclinic HfO₂(001) under amorphous SiO₂ (at O259, which was bonded to two Si), from the valence edge of monoclinic HfO₂", "note": "In HSE06 these two charges are never the lowest together.", "HSE06": 1.15, "HISS": 1.74, "TASK": 0.77, "r²SCAN": 0.51}, {"member": "100%: a vacancy of O, 4.9 Å into the amorphous SiO₂ from interface 1, monoclinic ZrO₂(001) under amorphous SiO₂ (at O259, which was bonded to two Si), from the valence edge of monoclinic ZrO₂", "note": "In HSE06 these two charges are never the lowest together.", "HSE06": 1.25, "HISS": 1.85, "TASK": 0.84, "r²SCAN": 0.63}], "agreement": {"margin": 0.05, "HISS against HSE06": {"on_each_member's_sign": {"agree": 2, "disagree": 0}, "on_each_pair's_order": {"agree": 1, "disagree": 0}, "mean_difference": 0.595, "mean_absolute_difference_as_percent_of_the_mean_size": 49.6, "mean_absolute_difference_in_changes_between_members_as_percent_of_their_mean_size": 10.0}, "TASK against HSE06": {"on_each_member's_sign": {"agree": 2, "disagree": 0}, "on_each_pair's_order": {"agree": 1, "disagree": 0}, "mean_difference": -0.395, "mean_absolute_difference_as_percent_of_the_mean_size": 32.9, "mean_absolute_difference_in_changes_between_members_as_percent_of_their_mean_size": 30.0}, "r²SCAN against HSE06": {"on_each_member's_sign": {"agree": 2, "disagree": 0}, "on_each_pair's_order": {"agree": 1, "disagree": 0}, "mean_difference": -0.63, "mean_absolute_difference_as_percent_of_the_mean_size": 52.5, "mean_absolute_difference_in_changes_between_members_as_percent_of_their_mean_size": 20.0}}}, {"quantity": "the formation energy of charge +2, in eV, with atoms exchanged with their elements and the Fermi level at the valence edge that each member names", "methods_and_checks": ["Plane-wave PAW DFT, with waves that fade out about a cutoff of 510 eV and end at 561, the one k-point (¼, ¼, ¼) and 0.01 eV of Gaussian smearing. The meta-GGA r²SCAN and the screened hybrid HSE06 each relaxed all the atoms, at a fixed lattice. Each cell is a periodic stack of 200 to 350 atoms or so, and a charge's images are corrected for in a model of layered dielectrics. Each charge has the lowest form that a search found near that site with the charge kept at the defect. Where a level lies outside the stack's gap, one of its charges is only metastable, and may lie several eV over a form that gives its carrier to the bands. A layer's band edges are calculated apart, in the same functional on a k-mesh, and lined up by the potential at its inner atoms. They are the bulk material's, and lack a thin layer's confinement, though a monolayer's are those of the lone sheet. A crystal's have r²SCAN's shift from spin–orbit coupling, which nothing else has, and a glass's lie in the tails of its bands. Against 10 measured levels of dangling bonds at Si and SiC under SiO₂, HSE06 was 0.58 eV off on average (28% of the gap). That failed our check, as it did no better between like cases than predicting no change. On Si its +1/0 levels were on average 0.31 eV too low (28%), and its 0/−1 levels 0.13 eV too high (12%). On SiC those of a C adatom over a second-layer C, which may not be the measured centre, were 2.01 eV too high (62%). Against 46 measured levels of main-group defects in bulk crystals, placed in the middle of such stacks' channels, HSE06 gave a value for 43, and was 0.13 eV off on average (7% of the gap). That missed our marks, but beat predicting no change between like cases. Against 24 measured levels of transition metals placed likewise, HSE06 was 0.18 eV off on average (13% of the gap). That passed our check. Against 9 measured levels in insulators, which are less surely assigned, HSE06 gave a value for 7, and was 0.54 eV off on average (8% of the insulator's calculated gap), mostly too low. That missed our marks, but beat predicting no change between like cases. Against 36 measured valence offsets at insulators, HSE06 was 0.73 eV off on average (36% of their size), mostly too low. That missed our marks, but beat predicting no change between like cases. HSE06's isotropic hyperfine couplings were a median of 22% from 9 measured ones. That missed our marks, but beat predicting no change between like cases."], "members": [{"member": "0%: a vacancy of O, 4.8 Å into the amorphous SiO₂ from interface 1, monoclinic HfO₂(001) under amorphous SiO₂ (at O259, which was bonded to two Si), from the valence edge of monoclinic HfO₂", "HSE06": 2.53, "HISS": 1.77, "r²SCAN": 4.2}, {"member": "100%: a vacancy of O, 4.9 Å into the amorphous SiO₂ from interface 1, monoclinic ZrO₂(001) under amorphous SiO₂ (at O259, which was bonded to two Si), from the valence edge of monoclinic ZrO₂", "HSE06": 2.4, "HISS": 1.62, "r²SCAN": 3.98}], "agreement": {"margin": 0.05, "all methods": {"on_each_member's_sign": {"agree": 2, "disagree": 0}, "on_each_pair's_order": {"agree": 1, "disagree": 0}}, "HISS against HSE06": {"on_each_member's_sign": {"agree": 2, "disagree": 0}, "on_each_pair's_order": {"agree": 1, "disagree": 0}, "mean_difference": -0.77, "mean_absolute_difference_as_percent_of_the_mean_size": 31.2, "mean_absolute_difference_in_changes_between_members_as_percent_of_their_mean_size": 15.4}, "r²SCAN against HSE06": {"on_each_member's_sign": {"agree": 2, "disagree": 0}, "on_each_pair's_order": {"agree": 1, "disagree": 0}, "mean_difference": 1.63, "mean_absolute_difference_as_percent_of_the_mean_size": 65.9, "mean_absolute_difference_in_changes_between_members_as_percent_of_their_mean_size": 69.2}}}, {"quantity": "the formation energy of charge +1, in eV, with atoms exchanged with their elements and the Fermi level at the valence edge that each member names", "methods_and_checks": ["Plane-wave PAW DFT, with waves that fade out about a cutoff of 510 eV and end at 561, the one k-point (¼, ¼, ¼) and 0.01 eV of Gaussian smearing. The meta-GGA r²SCAN and the screened hybrid HSE06 each relaxed all the atoms, at a fixed lattice. Each cell is a periodic stack of 200 to 350 atoms or so, and a charge's images are corrected for in a model of layered dielectrics. Each charge has the lowest form that a search found near that site with the charge kept at the defect. Where a level lies outside the stack's gap, one of its charges is only metastable, and may lie several eV over a form that gives its carrier to the bands. A layer's band edges are calculated apart, in the same functional on a k-mesh, and lined up by the potential at its inner atoms. They are the bulk material's, and lack a thin layer's confinement, though a monolayer's are those of the lone sheet. A crystal's have r²SCAN's shift from spin–orbit coupling, which nothing else has, and a glass's lie in the tails of its bands. Against 10 measured levels of dangling bonds at Si and SiC under SiO₂, HSE06 was 0.58 eV off on average (28% of the gap). That failed our check, as it did no better between like cases than predicting no change. On Si its +1/0 levels were on average 0.31 eV too low (28%), and its 0/−1 levels 0.13 eV too high (12%). On SiC those of a C adatom over a second-layer C, which may not be the measured centre, were 2.01 eV too high (62%). Against 46 measured levels of main-group defects in bulk crystals, placed in the middle of such stacks' channels, HSE06 gave a value for 43, and was 0.13 eV off on average (7% of the gap). That missed our marks, but beat predicting no change between like cases. Against 24 measured levels of transition metals placed likewise, HSE06 was 0.18 eV off on average (13% of the gap). That passed our check. Against 9 measured levels in insulators, which are less surely assigned, HSE06 gave a value for 7, and was 0.54 eV off on average (8% of the insulator's calculated gap), mostly too low. That missed our marks, but beat predicting no change between like cases. Against 36 measured valence offsets at insulators, HSE06 was 0.73 eV off on average (36% of their size), mostly too low. That missed our marks, but beat predicting no change between like cases. HSE06's isotropic hyperfine couplings were a median of 22% from 9 measured ones. That missed our marks, but beat predicting no change between like cases."], "members": [{"member": "0%: a vacancy of O, 4.8 Å into the amorphous SiO₂ from interface 1, monoclinic HfO₂(001) under amorphous SiO₂ (at O259, which was bonded to two Si), from the valence edge of monoclinic HfO₂", "HSE06": 4.36, "HISS": 4.21, "r²SCAN": 5.15}, {"member": "100%: a vacancy of O, 4.9 Å into the amorphous SiO₂ from interface 1, monoclinic ZrO₂(001) under amorphous SiO₂ (at O259, which was bonded to two Si), from the valence edge of monoclinic ZrO₂", "HSE06": 4.4, "HISS": 4.26, "r²SCAN": 5.13}], "agreement": {"margin": 0.05, "all methods": {"on_each_member's_sign": {"agree": 2, "disagree": 0}, "on_each_pair's_order": {"agree": 0, "disagree": 0, "too_close_to_tell": 1}}, "HISS against HSE06": {"on_each_member's_sign": {"agree": 2, "disagree": 0}, "on_each_pair's_order": {"agree": 0, "disagree": 0, "too_close_to_tell": 1}, "mean_difference": -0.145, "mean_absolute_difference_as_percent_of_the_mean_size": 3.3, "mean_absolute_difference_in_changes_between_members_as_percent_of_their_mean_size": null}, "r²SCAN against HSE06": {"on_each_member's_sign": {"agree": 2, "disagree": 0}, "on_each_pair's_order": {"agree": 0, "disagree": 0, "too_close_to_tell": 1}, "mean_difference": 0.76, "mean_absolute_difference_as_percent_of_the_mean_size": 17.4, "mean_absolute_difference_in_changes_between_members_as_percent_of_their_mean_size": null}}}, {"quantity": "the formation energy of charge 0, in eV, with atoms exchanged with their elements", "methods_and_checks": ["Plane-wave PAW DFT, with waves that fade out about a cutoff of 510 eV and end at 561, the one k-point (¼, ¼, ¼) and 0.01 eV of Gaussian smearing. The meta-GGA r²SCAN and the screened hybrid HSE06 each relaxed all the atoms, at a fixed lattice. Each cell is a periodic stack of 200 to 350 atoms or so, and a charge's images are corrected for in a model of layered dielectrics. Each charge has the lowest form that a search found near that site with the charge kept at the defect. Where a level lies outside the stack's gap, one of its charges is only metastable, and may lie several eV over a form that gives its carrier to the bands. A layer's band edges are calculated apart, in the same functional on a k-mesh, and lined up by the potential at its inner atoms. They are the bulk material's, and lack a thin layer's confinement, though a monolayer's are those of the lone sheet. A crystal's have r²SCAN's shift from spin–orbit coupling, which nothing else has, and a glass's lie in the tails of its bands. Against 10 measured levels of dangling bonds at Si and SiC under SiO₂, HSE06 was 0.58 eV off on average (28% of the gap). That failed our check, as it did no better between like cases than predicting no change. On Si its +1/0 levels were on average 0.31 eV too low (28%), and its 0/−1 levels 0.13 eV too high (12%). On SiC those of a C adatom over a second-layer C, which may not be the measured centre, were 2.01 eV too high (62%). Against 46 measured levels of main-group defects in bulk crystals, placed in the middle of such stacks' channels, HSE06 gave a value for 43, and was 0.13 eV off on average (7% of the gap). That missed our marks, but beat predicting no change between like cases. Against 24 measured levels of transition metals placed likewise, HSE06 was 0.18 eV off on average (13% of the gap). That passed our check. Against 9 measured levels in insulators, which are less surely assigned, HSE06 gave a value for 7, and was 0.54 eV off on average (8% of the insulator's calculated gap), mostly too low. That missed our marks, but beat predicting no change between like cases. Against 36 measured valence offsets at insulators, HSE06 was 0.73 eV off on average (36% of their size), mostly too low. That missed our marks, but beat predicting no change between like cases. HSE06's isotropic hyperfine couplings were a median of 22% from 9 measured ones. That missed our marks, but beat predicting no change between like cases."], "members": [{"member": "0%: a vacancy of O, 4.8 Å into the amorphous SiO₂ from interface 1, monoclinic HfO₂(001) under amorphous SiO₂ (at O259, which was bonded to two Si), from the valence edge of monoclinic HfO₂", "HSE06": 5.51, "HISS": 5.95, "r²SCAN": 5.66}, {"member": "100%: a vacancy of O, 4.9 Å into the amorphous SiO₂ from interface 1, monoclinic ZrO₂(001) under amorphous SiO₂ (at O259, which was bonded to two Si), from the valence edge of monoclinic ZrO₂", "HSE06": 5.65, "HISS": 6.1, "r²SCAN": 5.77}], "agreement": {"margin": 0.05, "all methods": {"on_each_member's_sign": {"agree": 2, "disagree": 0}, "on_each_pair's_order": {"agree": 1, "disagree": 0}}, "HISS against HSE06": {"on_each_member's_sign": {"agree": 2, "disagree": 0}, "on_each_pair's_order": {"agree": 1, "disagree": 0}, "mean_difference": 0.445, "mean_absolute_difference_as_percent_of_the_mean_size": 8.0, "mean_absolute_difference_in_changes_between_members_as_percent_of_their_mean_size": 7.1}, "r²SCAN against HSE06": {"on_each_member's_sign": {"agree": 2, "disagree": 0}, "on_each_pair's_order": {"agree": 1, "disagree": 0}, "mean_difference": 0.135, "mean_absolute_difference_as_percent_of_the_mean_size": 2.4, "mean_absolute_difference_in_changes_between_members_as_percent_of_their_mean_size": 21.4}}}]}